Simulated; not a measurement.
{"formula": "Gd2O3", "space_group": "Ia-3", "property": "the gap and the moments in a hybrid functional", "method": {"name": "a hybrid functional, starting from the crystal as relaxed in r²SCAN", "program": "dft", "settings": {"hybrid": "B3LYP"}, "run_in": "B3LYP", "as_run": ["The DFT code calculated the crystal as relaxed in r²SCAN, with no atom moved and in its magnetic order, in B3LYP, which has 20% exact exchange at every range, with parameters fitted to molecules."], "in_general": "Bands and any moments are made self-consistent in the hybrid from the ground state's magnetic order, with atoms held and without spin–orbit coupling. The less a crystal screens, the more exact exchange it needs. In our tests against 125 nonmagnetic solids' measured gaps, HSE06 was mostly nearer where PBE0 gave under 5 eV, which averaged 0.5 too wide. PBE0 was nearer above. Beyond 6.5 eV both fell short. The DFT code gives the levels and the moments, and our own scripts find the band edges among them."}, "notes": ["The DFT code calculated the crystal as relaxed in r²SCAN, with no atom moved and in its magnetic order, in B3LYP, which has 20% exact exchange at every range, with parameters fitted to molecules."], "values": {"band_gap_by_B3LYP_in_eV": 5.52}, "structure": {"cell": {"a": 10.801}, "sites": [["Gd", "8a", 0, 0, 0], ["Gd", "24d", 0.2813, 0, 0.25], ["O", "48e", 0.0993, 0.1408, 0.6292]], "relaxed_in": "r²SCAN", "starting_structure": "a measured one from the Crystallography Open Database"}, "notes_on_the_results": {"notes": ["Band gap (B3LYP): 5.52 eV, indirect, from H to Γ. Both edges belong to the spin of the positive moments. The least direct gap within one spin is 5.56 eV, at Γ. r²SCAN's own gap is 3.91 eV, and its least direct gap within one spin is 3.95 eV.", "Moments in B3LYP: Gd1 6.86 (6.86 before), Gd2 6.85 (6.85 before) μB, with a net moment of 0.00 μB per formula unit."]}, "run_times": {"this_calculation": ["B3LYP single point with band energies (40 atoms, 2×2×2 k-mesh, bands at 1 k-point, spin-polarised): 65 s on 32 vCPUs (AMD EPYC)."]}}